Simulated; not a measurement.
{"formula": "MgCr2V2S8", "space_group": "Imm2", "property": "lattice thermal conductivity", "of": {"temperature_K": 600}, "method": {"name": "the phonons' Boltzmann equation with three-phonon, four-phonon and isotope scattering but none by spins, and wave-like tunnelling between branches, on forces from r²SCAN", "program": "The DFT code, phono3py 4.13 and FourPhonon 1.3, with our own scripts for the force constants", "known_error": "In our tests near 300 K, some in PBEsol, crystals that were too anharmonic for this method or had imaginary modes came out at 0.3 to 4 times the measured value."}, "notes": ["The crystal is taken as perfectly ordered, and any mixing of its elements on one kind of site, as in a solid solution, would usually lower the conductivity, and greatly if their masses differ widely.", "The forces are those of the ferromagnetic state that was calculated, at 0 K. Heat that the spins carry is left out, and so is their scattering of phonons. That scattering would lower the lattice's part, above all where the spins are disordered. In our test at 300 K, MnF₂, MnO and MnTe, and NiO and Fe₂O₃ with a U, came out at 0.7 to 1.4 times their measured conductivities, but Cr₂O₃ at 3.4 times.", "An element's sites are numbered in the order in which the structure lists them.", "Wavevectors q are in the reciprocal axes of the conventional cell.", "The remaining notes are on the crystal's structure and ground state.", "r²SCAN can choose the wrong magnetic order, or give one to a crystal that really has none."], "caution": "Some of these results are doubtful; see the notes after them.", "values": {"conductivity_W_per_m_K": null}, "structure": {"cell": {"a": 6.93, "b": 7.131, "c": 9.887}, "sites": [["Mg", "2a", 0, 0, 0], ["Cr", "4d", 0, 0.2447, 0.3695], ["V", "4c", 0.217, 0, 0.6018], ["S", "4c", 0.2405, 0, 0.3719], ["S", "4c", 0.2734, 0, 0.853], ["S", "4d", 0, 0.2437, 0.6154], ["S", "4d", 0, 0.2818, 0.1286]], "relaxed_in": "r²SCAN", "starting_structure": "a calculated one from the Materials Project"}, "ground_state": {"method": "r²SCAN", "program": "dft", "energy_above_hull_meV_per_atom": 45, "magnetic_order": "ferromagnetic"}, "notes_on_the_results": {"notes": ["The conductivity isn't settled, since at 600 K the calculated widths of its phonons are on average 9.8% of their frequencies, and we trust this perturbation theory only up to 8%. The fitted force constants give no imaginary phonon.", "The solution itself came to 0.91 W/(m K), as a mean over directions. That and the figures below may be far off, and count as no values. In our tests, crystals that were too anharmonic mostly came out at 0.4 to 0.9 times their measured conductivities, but CuI at 4 times. The force constants were fitted to the forces in 106 randomly displaced supercells, without the long-range forces of Born charges, for which the crystal's gap in r²SCAN is too narrow.", "By direction, the solution came to 1.02 W/(m K) along a, 0.92 along b and 0.79 along c.", "The heat capacity is 2.13 MJ/(m³ K). In displacements as large as classical thermal motion's, the cubic forces are 26% of the harmonic ones. The strongest bonds set that figure, which says little of a loosely held atom. Over all the modes, most of which carry little heat, the phonons' widths are on average 9.8% of their frequencies. Four-phonon collisions make 17% of the scattering of those that carry the heat.", "Half of the heat is carried by phonons below 46 cm⁻¹, and nine tenths below 128, in a spectrum that reaches 428 and whose widest gap runs from 311 to 339. Half is carried by free paths of over 8.3 nm, in modes that hold 0.29% of the heat capacity. Half is carried by phonons that are faster than 3.3 km/s, and half by those that live longer than 2.6 ps. These medians follow whichever modes still carry the heat, so more scattering can raise them.", "By frequency, 54% of the heat is carried below 50 cm⁻¹, and from there, in steps of 25 cm⁻¹, the shares are 23, 9, 3, 2, 1, 1 and 1%, with 5% above 225. By branch, counted from the lowest at each wavevector, the first 6 carry 12, 31, 43, 1, 1 and 1%, and the other 33 together 11%.", "These are the 8 modes with the largest shares of the heat on this mesh of 630 wavevectors, each with its number of equivalent wavevectors, its frequency, speed and lifetime, and their joint share: branch 3 at q = (1/9, 0, 0), ×2, 32 cm⁻¹, 5.8 km/s, 19 ps, 9.3%; branch 3 at q = (0, 0, 1/5), ×2, 37 cm⁻¹, 5.4 km/s, 15 ps, 8.6%; branch 3 at q = (0, 1/7, 0), ×2, 38 cm⁻¹, 5.5 km/s, 12 ps, 6.7%; branch 2 at q = (1/9, 1/7, 0), ×4, 29 cm⁻¹, 3.4 km/s, 16 ps, 5.8%; branch 3 at q = (1/9, 1/7, 0), ×4, 45 cm⁻¹, 5.0 km/s, 4.5 ps, 3.5%; branch 2 at q = (0, 1/7, 1/5), ×4, 26 cm⁻¹, 2.8 km/s, 8.2 ps, 2.0%; branch 3 at q = (2/9, 0, 0), ×2, 62 cm⁻¹, 5.2 km/s, 5.3 ps, 1.7%; branch 1 at q = (1/9, 0, 1/5), ×4, 25 cm⁻¹, 2.9 km/s, 6.4 ps, 1.7%. The modes nearest Γ also stand for the longer waves that the mesh misses, so their shares, and those of the lowest frequencies, depend on the mesh. The four-phonon rates are sampled at random, so the lifetime and share of a mode that is scattered mostly that way can be far off.", "It would be 18% higher without four-phonon scattering, the same with one isotope of each element, and the same by relaxation times, which treat every collision as resisting the flow. Tunnelling between modes gives 38% of it, or 0.35 W/(m K), which is left out of the shares of the heat above. Our own correction for the longest sound waves, which phono3py's mesh samples poorly, gives 11% of the conductivity. In grains of 100 nm, whose walls scatter every phonon, it is 0.79 W/(m K), or 87% as much. That includes 0.35 W/(m K) of tunnelling, which was calculated again with the walls' scattering added to the modes' widths. Of the heat in those grains, tunnelling aside, half is carried below 56 cm⁻¹ and nine tenths below 161, and the lowest three branches carry 82%. With tunnelling, the conductivity within such a grain is 0.87 W/(m K) along a, 0.82 along b and 0.69 along c. Tunnelling isn't calculated again for the mean values without four-phonon scattering and with one isotope of each element, but is held at 0.35 W/(m K).", "By the fitted force constants, the lowest optical mode at Γ is 104 cm⁻¹, moving the atoms mostly along c, with 70% of its kinetic energy on V and 23% on S (13% on S1); and the lowest mode of the waves that double the cell, at the zone-boundary point q = (0, 0, 1), is 48 cm⁻¹, with 43% of its kinetic energy on S (18% on S1 and 18% on S2), 41% on V and 15% on Cr. A mode can be low because its atoms are heavy, so these shares needn't show which atom is held most loosely.", "At 600 K its phonons are strongly damped. Heat then also shifts their frequencies, which is left out, and can change the value by a third or more.", "A separate calculation of its harmonic spectrum, by frozen waves, found no imaginary mode at its own wavevectors.", "The remaining notes are on the crystal's structure and ground state.", "Calculated moments can open a gap as narrow as this crystal's in one that is really a metal, as r²SCAN's do in TaSe₂, though a real gap may also be wider."]}, "run_times": {"this_property": ["Drawing of randomly displaced supercells: 1 s on 4 vCPUs (AMD EPYC).", "r²SCAN single point, 112 runs (spin-polarised): from 34 s (39 atoms, 24 k-points) to 5.4 min (65 atoms, 50 k-points) on 16 vCPUs, summing to 2.4 h.", "phono3py and FourPhonon, phonon Boltzmann transport with three-phonon scattering and randomly sampled four-phonon processes, after a fit of force constants to given forces (13 atoms, 630 three-phonon q-points): 3.7 min on 16 vCPUs (AMD EPYC).", "Together these used 40 vCPU-hours."]}}